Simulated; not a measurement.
{"film": "amorphous In–Ga–Zn oxide (In:Ga:Zn = 1:1:2)", "defect": "an oxygen vacancy", "method": "Plane-wave PAW DFT in VASP 6.6.1, with the potentials In_d, Ga_d_GW, Zn, O and H, at 450 eV, in a periodic amorphous cell of about 72 metal atoms, made self-consistent at the one k-point (¼, ¼, ¼). Each run begins with a rough one in PBEsol, which in a charged cell gives a BRMIX warning, as it starts from neutral atoms. Every run is a single point at a structure that r²SCAN relaxed in our DFT code, in a cell that a learned potential had quenched. A defect's structure is a minimum from a search about one site. It needn't be the lowest there, nor its charge the stable one. The cell has one defect for about 100 O, and a uniform background cancels any charge. Its O are matched to the perfect film's by the least movement, which also names any vacant site, and a distance from the defect is from the nearest of that site and its H. r²SCAN and LAK are meta-GGAs, and HSE06 is a screened hybrid. A quadrupole coupling, as NMR sees it, is C_Q = eQV_zz/h, where V_zz is the largest principal value in size of the electric field gradient at the nucleus, with the atoms at rest and no spin. η is that tensor's asymmetry, from 0 to 1, and near 1 the sign of C_Q means little. Q is 2.85783 for ²H, −25.58 for ¹⁷O, 772 for ¹¹⁵In, 107 for ⁷¹Ga and 122 for ⁶⁷Zn, in mb (Pyykkö, Mol. Phys. 116, 1328, 2018), the last good to 8%. The cores are frozen, so their polarisation is left out. The atoms described are any H, any hydroxyl's O, the nearest metal to any H on metal and, where electrons are trapped, the nearby metal or pair of metals whose spheres gain most s electrons in r²SCAN. Beside an H, those must also match the metals that hold the electrons in our DFT code. If that leaves no O or no metal, the most changed one is added, which is that within 4 Å whose 1s level the defect moves most, up or down. In, Ga and Zn count as bonded to O within 2.65, 2.35 and 2.5 Å, and to H within 2.45, 2.2 and 2.25, and H to O within 1.3.", "film's_making": "The film is modelled by 8 cubic, periodic and stoichiometric cells of 162 atoms, with no surface and no hydrogen of their own. A learned potential cooled each from a melt, at 30 K/ps from 1,900 to 700 K, at no pressure. Most compositions were cooled more slowly, but those like this one then tend to crystallise. r²SCAN relaxed the cells to zero pressure, though a cube keeps a shear stress of about 1 GPa, and aged them: it put a vacancy (neutral, and +2) or a proton at each O, or a hydride beside each metal atom, relaxed, undid that and relaxed again, and kept any form that was over 0.04 eV lower with no O–O or metal–metal bond. A wider search can still find lower ones. A sputtered or ALD film isn't made so, and its structure may differ.", "known_errors": "Against PySCF's r²SCAN with all electrons in 11 small molecules, the gradients at In, Ga and Zn were on average 10 to 12% too small with the usual potentials, and 2 to 4% with semicore ones, which free the next s and p shells. With either they were about 4% too small at O, and 3% too large at H. In four cells of amorphous InGaZnO₄, semicore potentials raised In's by 10%, Ga's by 9% and Zn's by 4%. No value here is corrected for that. In five defects' cells with the usual potentials, a cutoff of 600 eV or four k-points moved an element's in r²SCAN by under 1% on average. No larger cell was tried, and no second code has repeated a film.", "lab_check": "Against seven measured couplings of Zn, Ga and O in crystalline oxides and hydroxides, r²SCAN's median miss was 20%, which misses our bar of 15%, LAK's 20% and HSE06's 18%. r²SCAN's were 20 to 26% too small at three Ga, 43% at the one Zn, and up to 17% too large at three O. With semicore potentials, which we tried afterwards, its median miss was 18%. We found none at In or H, or in a film.", "series": "Quadrupole couplings: oxygen vacancies in amorphous In–Ga–Zn oxide (In:Ga:Zn = 1:1:2)", "cell": {"name": "cell 6, site 116", "atoms_with_no_defect": "In18 Ga18 Zn36 O90", "side_Å": 12.8, "film's_density_g/cm³": 5.67}, "charge": "+2", "metals_about_the_vacant_site_in_the_perfect_film": "InZn3", "atoms_within_4_Å_of_the_defect_or_described_below,_by_their_numbers_in_this_cell,_xyz_in_Å": "the vacant site: 0.00 0.00 0.00; In 6: -1.36 -1.58 -0.38; O 118: -1.82 0.36 -1.20; Zn 65: 0.81 1.77 -1.27; O 154: 0.37 -2.30 0.75; O 82: -0.15 2.46 0.42; Zn 62: -1.11 1.40 1.79; O 115: 2.44 0.12 1.25; Zn 38: 2.13 -1.63 0.66; O 86: -0.09 0.22 2.83; O 153: -0.36 -2.22 -2.09; O 127: 0.65 0.63 -2.99; Ga 24: 1.72 0.71 2.85; Zn 67: -2.98 1.69 -0.33; O 142: -3.00 -1.51 0.97; In 15: -1.41 1.11 -3.18; Zn 47: 0.90 -1.20 -3.35; O 91: -2.99 1.49 1.60; O 135: 2.75 2.14 -1.29; Zn 55: 3.65 1.06 0.13; O 133: -0.43 2.99 -2.31", "nuclei": [{"nucleus": "¹⁷O of atom 154", "is": "the most changed O within 4 Å", "neighbours_(and_how_many_O_each_metal_has)": "Zn at 1.88 Å (3 O), In at 2.12 Å (5 O), In at 2.19 Å (5 O)", "from_the_defect_Å": 2.44, "in_the_perfect_film": "Zn at 1.83 Å (4 O), Zn at 1.90 Å (4 O), In at 2.04 Å (5 O)", "moved_from_there_Å": 1.16, "in_the_perfect_film_in_r²SCAN": {"C_Q_MHz": 4.94, "η": 0.51}, "C_Q_MHz": {"r²SCAN": 6.44, "LAK": 6.03, "HSE06": 6.71}, "η": {"r²SCAN": 0.39, "LAK": 0.41, "HSE06": 0.39}}, {"nucleus": "⁶⁷Zn of atom 38", "is": "the most changed metal within 4 Å", "neighbours": "O at 1.88, 1.88 and 1.97 Å; nearest metal Zn at 2.84 Å", "from_the_defect_Å": 2.76, "in_the_perfect_film": "O at 1.83, 1.92, 1.93 and 2.30 Å; nearest metal Ga at 2.73 Å", "moved_from_there_Å": 1.16, "in_the_perfect_film_in_r²SCAN": {"C_Q_MHz": 42.0, "η": 0.51}, "C_Q_MHz": {"r²SCAN": 54.3, "LAK": 55.2, "HSE06": 54.9}, "η": {"r²SCAN": 0.17, "LAK": 0.17, "HSE06": 0.18}}], "other_atoms_within_4_Å": {"columns": "the atom (and its neighbours), its distance from the defect in Å, C_Q in MHz in the perfect film in r²SCAN, the same here in r²SCAN, LAK and HSE06, and η here in r²SCAN", "rows": ["In 6 (5 O) 2.12 221 285 281 301 0.76", "O 118 (In2Zn, was In2Zn2) 2.21 2.05 -3.56 -3.38 -3.80 0.97", "Zn 65 (4 O, was 5 O) 2.32 -9.7 23.6 24.2 24.0 0.20", "O 82 (Zn4) 2.50 -1.88 1.85 1.78 1.90 0.70", "Zn 62 (3 O, was 4 O) 2.53 25.9 49.9 51.0 50.6 0.37", "O 115 (GaZn2) 2.75 4.81 4.92 4.45 5.15 0.49", "O 86 (InGaZn, was InGaZn2) 2.84 4.06 5.80 5.36 6.03 0.19", "O 153 (In2Zn2) 3.07 -3.23 -2.79 -2.53 -3.01 0.79", "O 127 (InZn3) 3.12 -1.23 1.57 1.53 1.65 0.59", "Ga 24 (4 O) 3.40 -13.0 -9.4 -9.3 -9.6 0.54", "Zn 67 (4 O) 3.44 -18.4 10.2 10.5 10.4 0.63", "O 142 (In2Ga) 3.49 5.83 5.90 5.58 6.15 0.44", "In 15 (6 O) 3.65 -267 -288 -286 -303 0.51", "Zn 47 (4 O) 3.67 -26.3 -27.0 -27.3 -28.2 0.39", "O 91 (InZn3) 3.71 2.84 -1.99 -1.87 -2.08 0.84", "O 135 (In2Zn2) 3.71 -3.50 -3.00 -2.90 -3.08 0.59", "Zn 55 (4 O) 3.80 25.9 20.6 21.0 21.1 0.56", "O 133 (InGaZn2) 3.81 2.43 -2.32 -2.19 -2.44 0.78"]}, "run_times": ["r²SCAN ground state, with core levels and field gradients, in VASP, 2 runs (161 to 162 atoms): 515 to 575 s each on 16 vCPUs (AMD EPYC, Intel Xeon).", "LAK ground state, with core levels and field gradients, in VASP (161 atoms): 933 s on 16 vCPUs (AMD EPYC).", "HSE06 ground state, with core levels and field gradients, in VASP (161 atoms): 2,876 s on 16 vCPUs (Intel Xeon)."]}